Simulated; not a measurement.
{"formula": "CsBeVSe3", "space_group": "Cmcm", "property": "relaxed structure and formation energy", "method": {"name": "r²SCAN+rVV10", "program": "dft"}, "notes": ["A learned potential took the relaxation's first steps, and DFT finished it. No distortion of lower symmetry was looked for, except any that an order of spins or orbitals brings, so the crystal may be unstable against one.", "The hull is built from a list of measured and predicted phases of these elements, in the same method. Most of those were relaxed by a learned potential and then loosely by DFT, which in a few left the potential's cell as it was.", "In our tests the cohesive energies of 22 transition metals missed by 0.4 eV per atom on average, and a compound carries its elements' errors in proportion.", "A label such as Se1 counts that element's sites, in the structure's order.", "The formation energy is relative to bcc Cs, hcp Be, bcc V and trigonal Se.", "Our list of phases has no other structure of this formula, so none was compared.", "Without a U, the gap in r²SCAN+rVV10 of a compound with moments on an open d shell can be several times too narrow.", "r²SCAN+rVV10 can choose the wrong magnetic order, or give one to a crystal that really has none."], "caution": "Some of these results are doubtful; see the notes after them.", "structure": {"cell": {"a": 3.72, "b": 15.809, "c": 10.01}, "sites": [["Cs", "4c", 0, 0.2595, 0.25], ["Be", "4c", 0, 0.5347, 0.25], ["V", "4a", 0, 0, 0], ["Se", "4c", 0, 0.9505, 0.25], ["Se", "8f", 0, 0.3928, 0.5587]], "relaxed_in": "r²SCAN+rVV10", "before_relaxation": {"source": "a calculated one from the Open Quantum Materials Database", "space_group": "Cmcm", "cell": {"a": 3.779, "b": 16.131, "c": 9.95}, "sites": [["Cs", "4c", 0, 0.2563, 0.25], ["Be", "4c", 0, 0.5305, 0.25], ["V", "4a", 0, 0, 0], ["Se", "4c", 0, 0.9473, 0.25], ["Se", "8f", 0, 0.3964, 0.5592]]}}, "values": {"formation_energy_eV_per_atom": -1.117, "energy_above_hull_meV_per_atom": 25, "cohesive_energy_eV_per_atom": 4.07, "band_gap_eV": 0.36, "gap_is_direct": false, "least_direct_gap_eV": 0.39, "density_g_per_cm3": 4.85, "volume_Å3_per_atom": 24.53, "magnetic_order": "antiferromagnetic", "kind_of_order_is_decided_in_this_method": true, "net_moment_μB_per_formula_unit": 0.0, "dimensions_of_bonding": 3, "is_polar": false, "nearest_neighbours_Å": {"Be–Se": 2.23, "V–Se": 2.58, "Cs–Se": 3.55}, "neighbours": {"Cs": "8 Se (2 at 3.55, 4 at 3.60 and 2 at 3.74 Å) and 2 Cs at 3.72 Å", "Be": "4 Se (2 at 2.23 and 2 at 2.29 Å) [BeSe₄ tetrahedron, angles 107 to 118°]", "V": "6 Se (4 at 2.58 and 2 at 2.62 Å) [VSe₆ octahedron]", "Se1": "2 Be at 2.29 Å (109° apart), 2 V at 2.62 Å and 2 Cs at 3.55 Å", "Se2": "1 Be at 2.23 Å, 2 V at 2.58 Å and 3 Cs (2 at 3.60 and 1 at 3.74 Å)"}, "shortest_distances_of_other_pairs_Å": {"Be–V": 3.17, "Be–Be": 3.72, "V–V": 3.72}, "lowest_mixture_of_other_formulas": [{"formula": "Cs3VSe4", "space_group": "Pnma", "share_of_atoms": 0.444, "formation_energy_eV_per_atom": -1.328, "structure_is_from": "Alexandria"}, {"formula": "BeSe", "space_group": "F-43m", "share_of_atoms": 0.333, "formation_energy_eV_per_atom": -0.943, "structure_is_from": "the Materials Project"}, {"formula": "VSe", "space_group": "P6_3/mmc", "share_of_atoms": 0.222, "formation_energy_eV_per_atom": -1.064, "structure_is_from": "the Materials Project"}], "energy_above_that_mixture_meV_per_atom": 25}, "notes_on_the_results": {"notes": ["Through its 4 Se, Be shares edges with 4 V, and corners with 2 Be (Be–Se–Be 109°). Through its 6 Se, V shares edges with 4 Be and 2 V, and corners with 2 V (V–Se–V 145°). That count leaves out Cs.", "Against the structure on which the magnetic orders were first compared, the lowest one's relaxation strains the crystal by up to 1.4%.", "The band gap is indirect, from the zone-boundary point k = (0, 0, 0.5) to the zone-boundary point k = (0, 1, 0.5). The least direct gap lies at the zone-boundary point k = (0, 1, 0.5). Here k is in the reciprocal axes of the conventional cell."], "on_the_method": {"known_error": "On compounds with a large volume per atom in our tests, it missed measured formation enthalpies by 0.06 eV per atom and volumes by 1.7% on average. Its competing phases and elements may have used any of our builds. Put on one zero, their energies agreed within 0.13 meV per atom in nine of ten, but about one magnetic run in fifty ended in another state."}}, "run_times": {"relaxation_and_ground_state": ["The learned potential PET-OMat, first guess at the structure, which DFT may not use (12 atoms): 11 s on 4 vCPUs (AMD EPYC).", "r²SCAN+rVV10 single point, 2 runs (12 atoms): 18 s (120 k-points, light settings) and 34 s (48 k-points, spin-polarised) on 4 vCPUs (Intel Xeon).", "r²SCAN+rVV10 single point, 16 runs (spin-polarised): from 7 s (12 atoms, 120 k-points, light settings) to 52 s (24 atoms, 72 k-points, light settings) on 16 vCPUs, summing to 7.7 min.", "r²SCAN+rVV10 relaxation, 4 runs (spin-polarised): from 15 s (12 atoms, 144 k-points, 5 steps) to 50 s (24 atoms, 40 k-points, 6 steps) on 16 vCPUs, summing to 2.1 min.", "r²SCAN+rVV10 single point with band energies, 2 runs (12 atoms, 160 k-points, spin-polarised): 39 s (bands at 15 k-points) and 49 s (bands at 139 k-points) on 16 vCPUs (Intel Xeon).", "Together these used 3.1 vCPU-hours."]}}